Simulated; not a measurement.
{"formula": "BaPdPtAu3", "space_group": "P-6m2", "property": "relaxed structure and formation energy", "method": {"name": "r²SCAN", "program": "dft", "known_error": "On alloys and other crystals with few anions or none in our tests, it missed measured formation enthalpies by 0.05 eV per atom and volumes by 1.5% on average. Its competing phases and elements may have used any of our builds. Put on one zero, their energies agreed within 0.13 meV per atom in nine of ten, but about one magnetic run in fifty ended in another state."}, "notes": ["A learned potential took the relaxation's first steps, and DFT finished it. No distortion of lower symmetry was looked for, except any that an order of spins or orbitals brings, so the crystal may be unstable against one.", "The values with spin–orbit coupling rest on a further run, with no atom moved. All the others leave it out.", "The hull is built from a list of measured and predicted phases of these elements, in the same method. Most of those were relaxed by a learned potential and then loosely by DFT, which in a few left the potential's cell as it was.", "In our tests the cohesive energies of 22 transition metals missed by 0.4 eV per atom on average, and a compound carries its elements' errors in proportion.", "The states at the Fermi level are averaged over about 0.1 eV.", "The formation energy is relative to bcc Ba, fcc Pd (ferromagnetic in r²SCAN, unlike the real metal; the moments lower that metal by about 10 meV per Pd atom), fcc Pt and fcc Au.", "Our list of phases has no other structure of this formula, so none was compared."], "structure": {"cell": {"a": 5.684, "c": 4.485}, "sites": [["Ba", "1a", 0, 0, 0], ["Pd", "1c", "1/3", "2/3", 0], ["Pt", "1e", "2/3", "1/3", 0], ["Au", "3k", 0.4997, 0.5003, 0.5]], "relaxed_in": "r²SCAN", "before_relaxation": {"source": "a calculated one from the Open Quantum Materials Database", "space_group": "P-6m2", "cell": {"a": 5.74, "c": 4.543}, "sites": [["Ba", "1a", 0, 0, 0], ["Pd", "1c", "1/3", "2/3", 0], ["Pt", "1e", "2/3", "1/3", 0], ["Au", "3k", 0.4997, 0.5003, 0.5]]}}, "values": {"formation_energy_eV_per_atom": -0.523, "energy_above_hull_meV_per_atom": 27, "cohesive_energy_eV_per_atom": 4.2, "band_gap_eV": 0.0, "states_at_fermi_level_per_eV_per_atom": 0.27, "unenhanced_sommerfeld_coefficient_mJ_per_K2_per_mol_of_atoms": 0.63, "density_g_per_cm3": 13.63, "volume_Å3_per_atom": 20.91, "magnetic_order": "none", "formation_energy_with_spin_orbit_eV_per_atom": -0.519, "band_gap_with_spin_orbit_eV": 0.0, "states_at_fermi_level_with_spin_orbit_per_eV_per_atom": 0.3, "dimensions_of_bonding": 3, "is_polar": false, "nearest_neighbours_Å": {"Pd–Au": 2.78, "Pt–Au": 2.78, "Ba–Pd": 3.28}, "neighbours": {"Ba": "3 Pd at 3.28 Å, 3 Pt at 3.28 Å and 12 Au at 3.62 Å", "Pd": "6 Au at 2.78 Å, 3 Ba at 3.28 Å and 3 Pt at 3.28 Å", "Pt": "6 Au at 2.78 Å, 3 Pd at 3.28 Å and 3 Ba at 3.28 Å", "Au": "2 Pd at 2.78 Å, 2 Pt at 2.78 Å, 4 Au (2 at 2.84 and 2 at 2.85 Å) and 4 Ba at 3.62 Å [icosahedron]"}, "lowest_mixture_of_other_formulas": [{"formula": "BaPd2Au3", "space_group": "P6/mmm", "share_of_atoms": 0.5, "formation_energy_eV_per_atom": -0.552, "structure_is_from": "Alexandria"}, {"formula": "Ba2Pt5Au5", "space_group": "Pmmm", "share_of_atoms": 0.4, "formation_energy_eV_per_atom": -0.563, "structure_is_from": "Alexandria"}, {"formula": "BaAu5", "space_group": "P6/mmm", "share_of_atoms": 0.1, "formation_energy_eV_per_atom": -0.486, "structure_is_from": "the Materials Project"}], "energy_above_that_mixture_meV_per_atom": 27}, "notes_on_the_results": {"notes": ["No lower state came from starting with parallel spins."]}, "run_times": {"relaxation_and_ground_state": ["The learned potential PET-MAD, first guess at the structure, which DFT may not use (6 atoms): 10 s on 4 vCPUs (Intel Xeon).", "r²SCAN single point, 5 runs (6 atoms): from 9 s (288 k-points, light settings) to 18 s (288 k-points, spin-polarised, light settings) on 4 vCPUs (AMD EPYC), summing to 70 s.", "r²SCAN relaxation (6 atoms, 441 k-points, 5 steps): 17 s on 4 vCPUs (AMD EPYC).", "r²SCAN single point with band energies (6 atoms, 441 k-points, bands at 166 k-points): 36 s on 4 vCPUs (AMD EPYC).", "r²SCAN single point with density of states (6 atoms, 175 k-points, 1,400-point k-mesh for the density of states): 24 s on 4 vCPUs (AMD EPYC).", "r²SCAN+SOC single point with density of states (6 atoms, 175 k-points, 1,400-point k-mesh for the density of states): 21 s on 16 vCPUs (AMD EPYC).", "Together these used 16 vCPU-minutes."]}}